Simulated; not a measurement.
{"formula": "BeCdSn2P4", "space_group": "I-4", "property": "surface energy and band edges", "of": {"face": "(0 0 1)", "terminations": ["CdSn, with 2 P at 1.54 Å beneath it as cut", "2 P, with BeSn at 1.30 Å beneath it as cut"]}, "method": {"name": "r²SCAN on a slab", "program": "dft"}, "notes": ["The cut breaks 6.3 Cd–P (2.54 Å) and 6.3 Sn–P (2.51 Å) bonds per nm², for the two new faces together.", "The slab's two sides differ, so its energy and stress are their means, and any pair of numbers is in the order of the terminations.", "The slab is bare and stoichiometric. A learned potential (PET-OMat) chose its cut.", "The values leave out spin–orbit coupling.", "The remaining notes are on the crystal's structure and ground state.", "The gap in r²SCAN is typically 20 to 30% too narrow, by our tests."], "caution": "Some of these results are doubtful; see the notes after them.", "structure": {"cell": {"a": 5.638, "c": 11.347}, "sites": [["Be", "2a", 0, 0, 0], ["Cd", "2c", 0, 0.5, 0.25], ["Sn", "2b", 0, 0, 0.5], ["Sn", "2d", 0, 0.5, 0.75], ["P", "8g", 0.2232, 0.2279, 0.8858]], "relaxed_in": "r²SCAN", "starting_structure": "a calculated one from the Open Quantum Materials Database", "slab": {"atoms": 32, "thickness_A": 22.7, "surface_cell": {"a": 5.64, "b": 5.64, "gamma": 90.0}}}, "values": {"mean_surface_energy_J_per_m2": null, "ionisation_energy_eV": null, "electron_affinity_eV": null}, "ground_state": {"method": "r²SCAN", "program": "dft", "energy_above_hull_meV_per_atom": 28, "magnetic_order": "none"}, "notes_on_the_results": {"notes": ["As cut, the slab has an electric field inside, from a polar cut or from charge that passes between its sides, and it wasn't relaxed. Another termination of this face needn't have one. Such a field tilts a slab's levels, and makes its energy depend on its thickness. So its figures are unreliable, and none is given as a value."], "on_the_method": {"known_error": "None applies, since it gives no value."}}, "run_times": {"this_property": ["The learned potential PET-OMat, first guess at the structure, which DFT may not use (8 atoms): 6 s on 4 vCPUs (AMD EPYC).", "The learned potential PET-OMat, screening and relaxations of candidate slabs, 3 runs (at most 128 atoms): from 72 s (1 face) to 3.9 min (14 faces) on 16 vCPUs, summing to 6.7 min.", "r²SCAN single point, 26 runs: from 9 s (40 atoms, 6 k-points, cell with vacuum) to 12 min (128 atoms, 24 k-points, cell with vacuum) on 16 vCPUs, summing to 61 min.", "r²SCAN single point, 6 runs: from 13 s (8 atoms, 60 k-points) to 39 s (16 atoms, 40 k-points) on 4 vCPUs (Intel Xeon), summing to 2.3 min.", "r²SCAN relaxation in a fixed cell (40 atoms, 6 k-points, cell with vacuum, 6 steps): 91 s on 4 vCPUs (Intel Xeon 6975P-C).", "r²SCAN relaxation in a fixed cell (80 atoms, 4 k-points, cell with vacuum, 12 steps): 9 s on one H100 GPU.", "r²SCAN single point, 4 runs: from 29 s (8 atoms, 210 k-points) to 1.7 min (40 atoms, 15 k-points, cell with vacuum) on 4 vCPUs, summing to 3.8 min.", "r²SCAN single point (80 atoms, 9 k-points, cell with vacuum): 6 s on one H100 GPU.", "r²SCAN relaxation in a fixed cell, 7 runs (cell with vacuum): from 36 s (64 atoms, 8 k-points, 7 steps) to 2.9 min (64 atoms, 12 k-points, 7 steps) on 16 vCPUs, summing to 12 min.", "r²SCAN single point with band energies, 3 runs (cell with vacuum): from 67 s (64 atoms, 15 k-points, bands at 17 k-points) to 10 min (128 atoms, 9 k-points, bands at 14 k-points) on 16 vCPUs, summing to 16 min.", "r²SCAN single point with band energies, 2 runs (8 atoms, bands at 1 k-point): 9 s (75 k-points) and 14 s (4×4×4 k-mesh) on 4 vCPUs (Intel Xeon).", "HSE06 single point with band energies (8 atoms, 75 k-points, bands at 3 k-points): 23 s on 16 vCPUs (AMD EPYC).", "HSE06 single point, 4 runs (cell with vacuum): from 2.3 min (48 atoms, 8 k-points) to 9.0 min (80 atoms, 4 k-points) on 16 vCPUs, summing to 18 min.", "Together these used 31 vCPU-hours and 14 s of an H100.", "These runs were for 6 cuts of its faces together."]}}